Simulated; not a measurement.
{"series": "Guests put into the same voids of amorphous TiB₂, in which only the guest changes", "guest": "P", "host": "amorphous TiB₂", "what": "One extra P atom, put in turn into each cell's roomiest void and the roomiest that lies 4.5 Å or more from that, and the lowest way that was found out of the place in which it comes to rest. That can be the site of a host atom, which it has pushed away. These are single hops, often uphill or with neighbours moving too, and not a path across the film.", "method": "Plane-wave PAW DFT in our DFT code, in neutral cells at the host's own lattice, with a Gaussian smearing of 0.1 eV and no vibrational terms. r²SCAN relaxed the atoms to about 0.025 eV/Å, and ran climbing-image elastic bands to 0.06, at the one k-point (¼, ¼, ¼) and without the program's default test that a top has only one unstable direction. Its energies are single points with a search for lower electronic states, on a shifted 2×2×2 mesh, with a smooth cutoff centred on 510 eV, and are extrapolated to no smearing. PBEsol and RPBE have the same structures, scaled to the host's volume in that functional, with no relaxation or search of their own, so a very low barrier can come out negative. They start from r²SCAN's state, or for a foreign guest from V to Ni afresh, with a moment on it.", "search": "The learned potential PET-MAD-S 1.6 let the guest fall, up to six times, to any lower state that it found within 2 Å or behind a barrier under 0.3 eV. It then pulled it in up to 16 directions until it rested in a well 2 Å or more away, and relaxed up to six of those paths. r²SCAN ran up to four of the lowest. From r²SCAN's start, another learned potential then made bands to up to 32 points around the guest, and r²SCAN ran up to three of the lowest. Where r²SCAN met a lower start, both searches proposed again from there, for up to six rounds in all. r²SCAN's lowest band from the last start that moves the guest 1.8 Å or more is given, with any that ends in a well preferred.", "definitions": "The solution energy is the cell's with the guest, less the host's and that of an atom of the guest's element. Where the host relaxed to a lower state once the guest was taken out, that state is the reference (host_settled_by_eV). The barrier is the path's top over its start, and the top over the element is the sum of those two. Any settling of the glass along the path counts in its top and end. Where the guest's resting place includes the chief moves of a still lower state, which the same cell reached once a guest was taken out in another run, that one is the reference (host_settled_in_another_run_by_eV). An element's reference is its crystal, relaxed in each functional: black P, which swells by over 30% in RPBE. A rate is (kT/h) exp(−barrier/kT), with that prefactor assumed, for a guest that is already at the start. It ignores the hop back, and so is no rate of diffusion. Neighbours lie within 0.45 Å of the sum of the two covalent radii. Charges and volumes are Bader's, and are null where the program warned of unstable basins at or beside the guest, and for Be, whose charges proved erratic. Moments are Hirshfeld's, and in a host that is otherwise no magnet a small one on the cell alone may be an artefact. atoms_near lists those within 3.6 Å of the guest, by their x, y and z from it in Å. band is at the one k-point, and gives each image's distance of the guest from its start in Å, and its energy in eV. Of the other bands, an unfinished one was usually stopped as too high, so its top is no saddle, and one to no well ends under 0.05 eV below its top. band's_warnings are the program's own codes. estimated_change_at_a_relaxed_volume_eV comes from the pressures and the bulk modulus, and isn't included in any value.", "lab_check": "This missed its check. It rests on three loose measurements of Cu's activation energy, with a mark of 25% on average. The last probably includes the energy of solution, and our mean top over the element is 58% under it. We found no value that we could use for amorphous Ta–N, Ta–Si–N, Ti–Si–N, W–N or a carbide. In 32 scored cases in metallic glasses the same barrier was on average 53% off, and too low in all. So these single hops' barriers and rates shouldn't be taken for those of long-range diffusion. No solution energy was checked.", "known_errors": "Sites differ, so in nitrides and carbides a case's mean solution energy has a standard error of about 0.24 eV (34% of its typical size), and its mean barrier one of 0.23 eV (18%). In other hosts those are 0.16 eV (26%) and 0.18 eV (16%). A missed path leaves a barrier too high, and a missed site leaves a solution energy too high and usually its barrier too low. A settling of the glass that no run exposed counts as binding, and leaves a solution energy too low. The later rounds of the search lowered the first round's top by over 0.1 eV in 161 of 791 voids. In 5% of hops the motion across the top is chiefly the host's, so the barrier of the guest's own step may differ. In 15 cases, a search twice as hard from another seed moved 90 solution energies by a mean of 0.24 eV (31% of their mean size): 22 down and 14 up by over 0.1 eV, and at worst by 2.0. It moved 88 barriers by a mean of 0.29 eV (22% of their mean size): 22 down and 24 up by over 0.1 eV, and at worst by 2.5. It moved those 15 cases' mean barriers by a mean of 0.16 eV (12% of their mean size). Going from the one k-point to the mesh moved 1309 barriers of voids and vacancies by a mean of 0.05 eV (5% of their mean size), and a 3×3×3 mesh then moved 16 voids' barriers by a mean of 0.02 eV (1% of their mean size). VASP's r²SCAN, on the same structures, differed from 23 barriers by a mean of 0.005 eV (0.5% of their mean size). The test of a top's order left 13 voids' barriers unchanged, 12 of them in metallic glasses. Three more, in trial cells of nitrides, gave no comparison, as the repeat found a lower start. No larger cell was tried.", "the_host": {"cells": "3 periodic cells with no surface, chosen from four or five for a low energy and no strong Bragg peak, though so small a cell can be partly ordered or demixed. Learned potentials quenched them from the melt (NEP89, under 1 GPa, at about 100 and 500 K/ps). The learned PET-MAD-S 1.6 annealed each briefly and kept whichever of 450 or more local disturbances, swaps of unlike atoms among them, lowered it, and r²SCAN relaxed it to about zero stress. Such a glass can still settle further, and a deposited film can be more porous, less pure or crystalline.", "atoms_in_a_cell": {"B": 80, "Ti": 40}, "in_r²SCAN_without_spin": {"density_g_cm3": 4.17, "one_cell's_rough_bulk_modulus_GPa": 210, "states_at_the_Fermi_level_per_eV_and_atom": 0.28, "mean_Bader_charges_e": {"B": -0.72, "Ti": 1.43}}}, "over_the_voids": {"barrier_eV": {"count": 6, "mean": {"r²SCAN": 1.68, "PBEsol": 1.7, "RPBE": 1.57}, "r²SCAN's_range": [0.65, 2.72], "r²SCAN's_standard_error": 0.28, "methods'_agreement_beyond_0.05_eV": {"on_each_member's_sign": {"agree": 6, "disagree": 0}, "on_each_pair's_order": {"agree": 15, "disagree": 0}}}}, "voids": [{"cell": 1, "doubts": ["Some of these results are doubtful; see the notes after them."], "solution_energy_eV": {"r²SCAN": -0.47, "PBEsol": -0.73, "RPBE": -0.32}, "barrier_eV": {"r²SCAN": 2.72, "PBEsol": 2.66, "RPBE": 2.5}, "top_over_the_element_eV": {"r²SCAN": 2.25, "PBEsol": 1.93, "RPBE": 2.18}, "end_over_start_eV": {"r²SCAN": 1.63, "PBEsol": 1.49, "RPBE": 1.51}, "log10_of_the_hop's_rate_per_s": {"100 °C": {"r²SCAN": -23.9, "PBEsol": -23.0, "RPBE": -20.9, "spread": 3.0}, "400 °C": {"r²SCAN": -7.2, "PBEsol": -6.8, "RPBE": -5.6, "spread": 1.6}}, "host_settled_by_eV": {"r²SCAN": 1.11}, "in_r²SCAN": {"start's_distance_from_the_void_Å": 2.0, "at_the_start": {"neighbours": {"B": {"count": 3, "shortest_Å": 1.89, "mean_Å": 1.92}, "Ti": {"count": 5, "shortest_Å": 2.28, "mean_Å": 2.46}}, "charge_e": -1.39, "volume_Å³": 15.3, "moment_μB": 0.0, "atoms_near": "B -0.22 -0.96 -1.61; B -1.00 0.15 1.61; B 0.06 -1.22 1.57; Ti 1.78 0.45 -1.35; Ti 0.00 2.29 0.51; Ti -1.91 -1.56 0.09; B 1.89 -1.47 0.86; Ti -1.32 1.27 -1.78; Ti 1.60 0.79 1.99; B -0.15 -0.21 2.99; B -1.84 -0.99 -2.21; B -2.67 0.26 1.49; B -2.99 0.81 -0.10; B 1.21 -1.64 -2.34; B -0.58 -2.79 1.62; B 3.24 -0.14 0.57; B 0.42 2.82 -1.69; B 1.88 -2.91 -0.11; B -3.22 -0.23 -1.46; B -2.57 2.49 -0.30"}, "host_atoms_displaced_over_1_Å_at_the_start": {"B": 2}, "rise_in_the_cell's_pressure_on_insertion_GPa": 1.97, "estimated_change_at_a_relaxed_volume_eV": {"solution_energy": -0.07, "barrier": -0.06}, "at_the_top": {"neighbours": {"B": {"count": 3, "shortest_Å": 1.83, "mean_Å": 1.99}, "Ti": {"count": 4, "shortest_Å": 2.22, "mean_Å": 2.44}}, "charge_e": -0.81, "volume_Å³": 14.6, "moment_μB": 0.0, "atoms_near": "B 0.01 -1.34 1.25; B -1.92 -0.24 -0.59; B -1.63 -0.89 1.01; Ti 1.63 1.50 -0.04; Ti -0.19 0.24 -2.28; B -1.68 1.50 -0.79; Ti -0.41 0.54 2.45; Ti -0.76 -2.54 -0.44; B 1.35 -2.25 0.86; B 0.07 2.60 1.32; B 0.87 -1.92 -2.11; B 0.98 -1.25 2.54; Ti 2.71 -0.27 1.55; B -2.14 -1.28 -1.97; Ti 2.73 -0.68 -1.53; Ti -2.90 1.13 0.98; B 1.50 1.86 -2.23; B 1.45 1.96 2.18; B -0.73 -2.01 -2.71; B -1.58 2.16 -2.24; Ti -0.01 3.28 -1.24"}, "moving_most_across_the_top": "the guest", "at_the_end": {"neighbours": {"B": {"count": 5, "shortest_Å": 1.82, "mean_Å": 2.04}, "Ti": {"count": 5, "shortest_Å": 2.25, "mean_Å": 2.48}}, "charge_e": -0.99, "volume_Å³": 13.2, "moment_μB": 0.0}, "jump_Å": 2.73, "neighbours_left_behind": 5, "other_atoms_that_moved_over_1_Å": [], "band": [[0.0, 0.0], [0.1, 0.06], [0.2, 0.3], [0.5, 0.79], [0.9, 1.82], [1.2, 2.47], [1.6, 2.73], [2.0, 2.57], [2.4, 2.07], [2.6, 1.73], [2.7, 1.62]], "other_bands'_tops_eV": ["2.73", "2.73", "2.96 (unfinished)", "2.97 (unfinished)", "2.99 (unfinished)", "3.17 (unfinished)"], "moved_with_spin": false, "rise_in_the_cell's_pressure_from_start_to_top_GPa": 0.72}, "notes_on_the_results": {"doubts": ["The host settled by 1.1 eV around this guest, so its cell is no longer quite the one that other guests met."]}}, {"cell": 1, "took_the_site_of_a_host_atom": "B", "barrier_eV": {"r²SCAN": 1.46, "PBEsol": 1.41, "RPBE": 1.31}, "end_over_start_eV": {"r²SCAN": 0.55, "PBEsol": 0.7, "RPBE": 0.47}, "log10_of_the_hop's_rate_per_s": {"100 °C": {"r²SCAN": -6.8, "PBEsol": -6.2, "RPBE": -4.8, "spread": 2.0}, "400 °C": {"r²SCAN": 2.2, "PBEsol": 2.6, "RPBE": 3.3, "spread": 1.1}}, "in_r²SCAN": {"start's_distance_from_the_void_Å": 2.1, "at_the_start": {"neighbours": {"B": {"count": 1, "shortest_Å": 2.04, "mean_Å": 2.04}, "Ti": {"count": 4, "shortest_Å": 2.46, "mean_Å": 2.54}}, "charge_e": -1.0, "volume_Å³": 20.4, "moment_μB": 0.0, "atoms_near": "B -1.45 0.25 1.41; Ti -1.90 -1.04 -1.17; Ti -1.51 1.88 -0.72; Ti 1.43 1.72 -1.32; Ti -0.15 -1.79 1.89; B 1.65 -0.20 2.33; B -0.30 1.05 -2.81; B 0.42 3.02 0.15; B 1.83 2.46 0.79; B -3.13 0.39 0.30; Ti 1.00 -0.69 -2.99; B -1.35 2.13 2.07; B 1.66 1.62 2.32; Ti 3.18 0.58 0.86; B 0.64 -3.30 -0.36; B -0.82 -3.04 -1.35; B 3.15 0.15 -1.55; B -1.78 -0.71 3.04"}, "host_atoms_displaced_over_1_Å_at_the_start": {"B": 9}, "estimated_change_at_a_relaxed_volume_eV": {"barrier": -0.1}, "at_the_top": {"neighbours": {"Ti": {"count": 3, "shortest_Å": 2.31, "mean_Å": 2.42}}, "charge_e": -0.81, "volume_Å³": 20.6, "moment_μB": 0.0, "atoms_near": "Ti -1.43 -1.57 0.92; Ti 2.15 1.01 -0.08; B 0.44 2.10 1.33; Ti 1.50 -2.09 0.21; B -2.58 0.50 0.39; B -1.79 2.10 0.54; B 0.02 -0.46 2.99; B 0.79 2.92 -0.18; B 2.58 -0.67 1.63; B -0.46 -2.83 -1.27; Ti 0.39 2.15 -2.30; B 2.07 -1.08 -2.19; B 1.03 -2.38 -1.94; B 2.07 0.58 -2.51; B -0.73 3.17 -0.75; B 1.56 -1.38 2.64; B -0.07 -2.09 2.68; Ti -1.33 1.55 2.77; Ti 1.75 1.02 2.92"}, "moving_most_across_the_top": "the guest", "at_the_end": {"neighbours": {"B": {"count": 2, "shortest_Å": 1.96, "mean_Å": 1.96}, "Ti": {"count": 5, "shortest_Å": 2.4, "mean_Å": 2.57}}, "charge_e": -0.95, "volume_Å³": 18.2, "moment_μB": 0.0}, "jump_Å": 2.41, "neighbours_left_behind": 4, "other_atoms_that_moved_over_1_Å": ["B 3.2"], "band": [[0.0, 0.0], [0.2, 0.39], [1.0, 0.89], [1.2, 1.16], [1.2, 1.32], [1.3, 1.37], [1.3, 1.02], [1.3, 0.96], [1.5], [2.1, 1.02], [2.4, 0.68]], "other_bands'_tops_eV": ["1.83", "2.15 (unfinished)", "2.49 (unfinished)", "4.49 (unfinished)"], "moved_with_spin": false, "rise_in_the_cell's_pressure_from_start_to_top_GPa": 0.85}}, {"cell": 2, "solution_energy_eV": {"r²SCAN": -0.33, "PBEsol": -0.82, "RPBE": -0.3}, "barrier_eV": {"r²SCAN": 0.65, "PBEsol": 0.83, "RPBE": 0.65}, "top_over_the_element_eV": {"r²SCAN": 0.32, "PBEsol": 0.01, "RPBE": 0.35}, "end_over_start_eV": {"r²SCAN": 0.13, "PBEsol": 0.43, "RPBE": 0.21}, "log10_of_the_hop's_rate_per_s": {"100 °C": {"r²SCAN": 4.1, "PBEsol": 1.7, "RPBE": 4.1, "spread": 2.4}, "400 °C": {"r²SCAN": 8.3, "PBEsol": 6.9, "RPBE": 8.3, "spread": 1.4}}, "in_r²SCAN": {"start's_distance_from_the_void_Å": 0.2, "at_the_start": {"neighbours": {"B": {"count": 3, "shortest_Å": 2.02, "mean_Å": 2.08}, "Ti": {"count": 4, "shortest_Å": 2.48, "mean_Å": 2.54}}, "charge_e": -0.71, "volume_Å³": 15.9, "moment_μB": 0.0, "cell's_moment_μB": 0.4, "atoms_near": "B 0.49 -0.19 -1.95; B 1.78 0.04 1.13; B 0.90 -1.57 -1.09; Ti -2.25 0.99 0.32; Ti 0.47 -2.05 1.33; Ti 1.72 1.85 -0.39; B 2.42 -0.78 -0.21; Ti -1.58 -1.51 -1.47; B 1.26 1.47 1.89; B 0.04 2.59 1.22; B -1.86 0.84 -2.07; B -0.43 -0.56 2.90; B -1.25 2.36 -1.57; B -0.23 3.14 -0.40; B -1.95 -0.04 2.61; B -0.87 -0.17 -3.14; B 1.43 1.52 -2.59; B 0.18 -3.21 -0.93; B 0.38 2.75 -1.99; B -1.11 -3.28 0.14"}, "host_atoms_displaced_over_1_Å_at_the_start": {}, "rise_in_the_cell's_pressure_on_insertion_GPa": 0.83, "estimated_change_at_a_relaxed_volume_eV": {"solution_energy": -0.01, "barrier": -0.04}, "at_the_top": {"neighbours": {"B": {"count": 2, "shortest_Å": 1.98, "mean_Å": 1.99}, "Ti": {"count": 4, "shortest_Å": 2.27, "mean_Å": 2.51}}, "charge_e": -0.76, "volume_Å³": 17.1, "moment_μB": 0.0, "cell's_moment_μB": 0.4, "atoms_near": "B 0.57 -0.10 1.89; B -1.00 0.54 1.66; Ti -1.45 1.59 -0.73; Ti 1.44 -1.71 0.42; Ti -0.62 -1.04 -2.39; Ti -1.99 -1.97 -0.05; B 1.76 -1.11 -2.03; B -2.70 -0.20 -1.18; B 2.19 1.90 0.90; B 2.98 0.63 0.19; B -0.19 -2.93 -0.86; B 0.96 3.02 0.27; B 1.06 -1.52 2.70; B -0.36 -3.09 1.08; B 1.29 -0.02 -3.09; Ti 0.54 2.27 2.43; B -1.77 2.19 1.84; B 3.16 -0.33 -1.14; B -0.94 1.29 -3.02; Ti -1.29 -1.56 2.82; Ti -3.27 0.25 1.17; B 1.11 -2.78 -1.87"}, "moving_most_across_the_top": "the guest", "at_the_end": {"neighbours": {"B": {"count": 2, "shortest_Å": 1.99, "mean_Å": 2.04}, "Ti": {"count": 6, "shortest_Å": 2.34, "mean_Å": 2.55}}, "charge_e": -1.03, "volume_Å³": 17.3, "moment_μB": 0.0}, "jump_Å": 2.19, "neighbours_left_behind": 4, "other_atoms_that_moved_over_1_Å": [], "band": [[0.0, 0.0], [0.6, 0.54], [1.1, 0.3], [1.1, 0.65], [1.4, 0.71], [1.9, 0.44], [2.2, 0.21], [2.2, 0.13]], "other_bands'_tops_eV": ["0.73", "2.46 (unfinished)", "3.34 (unfinished)"], "moved_with_spin": false, "rise_in_the_cell's_pressure_from_start_to_top_GPa": 1.02}}, {"cell": 2, "solution_energy_eV": {"r²SCAN": -0.21, "PBEsol": -0.11, "RPBE": -0.01}, "barrier_eV": {"r²SCAN": 1.88, "PBEsol": 1.82, "RPBE": 1.72}, "top_over_the_element_eV": {"PBEsol": 1.7, "RPBE": 1.71}, "end_over_start_eV": {"r²SCAN": 1.8, "PBEsol": 1.77, "RPBE": 1.65}, "log10_of_the_hop's_rate_per_s": {"100 °C": {"r²SCAN": -12.5, "PBEsol": -11.6, "RPBE": -10.3, "spread": 2.2}, "400 °C": {"r²SCAN": -0.9, "PBEsol": -0.4, "RPBE": 0.3, "spread": 1.2}}, "host_settled_in_another_run_by_eV": {"r²SCAN": 0.52}, "in_r²SCAN": {"start's_distance_from_the_void_Å": 2.0, "at_the_start": {"neighbours": {"B": {"count": 3, "shortest_Å": 1.87, "mean_Å": 1.97}, "Ti": {"count": 3, "shortest_Å": 2.45, "mean_Å": 2.5}}, "charge_e": -0.9, "volume_Å³": 16.9, "moment_μB": 0.0, "atoms_near": "B 0.29 -0.75 1.69; B 1.74 -0.41 -0.89; B -0.77 1.60 -1.04; Ti 1.59 1.85 -0.23; Ti 0.54 -2.35 -0.52; Ti -2.57 -0.23 -0.30; B 1.44 0.54 -2.29; B -0.44 0.87 -2.72; B -1.36 2.45 0.90; B 2.94 -0.22 0.41; B 0.40 -2.47 1.76; B 0.05 2.55 1.81; B -1.72 -2.63 -0.50; B -2.34 2.26 -0.46; B -0.31 -0.07 3.28; B 2.81 -1.75 -0.58; B 0.41 -0.46 -3.32; B 0.85 -1.46 3.10; B 0.18 1.54 3.19; B -3.02 1.62 1.09"}, "host_atoms_displaced_over_1_Å_at_the_start": {"B": 2}, "rise_in_the_cell's_pressure_on_insertion_GPa": 3.2, "estimated_change_at_a_relaxed_volume_eV": {"solution_energy": -0.06, "barrier": -0.04}, "at_the_top": {"neighbours": {"B": {"count": 3, "shortest_Å": 1.9, "mean_Å": 1.93}, "Ti": {"count": 4, "shortest_Å": 2.45, "mean_Å": 2.68}}, "charge_e": -0.95, "volume_Å³": 17.0, "moment_μB": 0.0, "atoms_near": "B 1.43 0.31 -1.21; B -0.04 1.48 1.22; B 1.61 -1.12 -0.28; Ti -1.49 -1.14 -1.57; Ti -1.77 -0.43 1.85; Ti -1.41 2.11 -0.56; B 2.76 0.49 0.02; B -2.99 0.45 0.00; Ti 1.85 0.91 2.29; B -1.62 1.99 1.72; B 1.20 -2.71 -0.90; Ti 1.89 2.48 -0.36; B 2.89 -0.87 0.92; Ti 0.34 1.27 -2.89; B -1.92 -2.52 0.37; B -0.18 -3.22 -0.05; B -3.01 -1.23 0.27; B -0.68 -2.89 1.60; B -2.69 0.73 -1.95; Ti 1.61 -2.54 1.64; B -0.29 2.03 2.90"}, "moving_most_across_the_top": "the guest", "at_the_end": {"neighbours": {"B": {"count": 3, "shortest_Å": 1.91, "mean_Å": 1.94}, "Ti": {"count": 5, "shortest_Å": 2.43, "mean_Å": 2.7}}, "charge_e": -0.96, "volume_Å³": 17.0, "moment_μB": 0.0}, "jump_Å": 2.57, "neighbours_left_behind": 4, "other_atoms_that_moved_over_1_Å": ["B 1.4", "B 1.2", "B 1.2", "Ti 1.1"], "band": [[0.0, 0.0], [0.2, 0.23], [0.6, 0.19], [0.9, 1.15], [1.2, 1.44], [1.4, 1.71], [1.6, 1.59], [1.6, 0.94], [1.9, 1.37], [2.4, 1.8], [2.6, 1.75]], "other_bands'_tops_eV": ["1.82", "2.66 (unfinished)", "3.37 (unfinished)", "4.32 (unfinished)"], "moved_with_spin": false, "rise_in_the_cell's_pressure_from_start_to_top_GPa": 0.5}}, {"cell": 3, "solution_energy_eV": {"r²SCAN": 0.8, "PBEsol": 0.87, "RPBE": 0.91}, "barrier_eV": {"r²SCAN": 1.4, "PBEsol": 1.09, "RPBE": 1.23}, "top_over_the_element_eV": {"r²SCAN": 2.2, "PBEsol": 1.96, "RPBE": 2.15}, "end_over_start_eV": {"r²SCAN": 1.25, "PBEsol": 1.0, "RPBE": 1.08}, "log10_of_the_hop's_rate_per_s": {"100 °C": {"r²SCAN": -6.0, "PBEsol": -1.9, "RPBE": -3.8, "spread": 4.1}, "400 °C": {"r²SCAN": 2.7, "PBEsol": 5.0, "RPBE": 3.9, "spread": 2.3}}, "in_r²SCAN": {"start's_distance_from_the_void_Å": 2.1, "at_the_start": {"neighbours": {"B": {"count": 3, "shortest_Å": 1.9, "mean_Å": 1.93}, "Ti": {"count": 4, "shortest_Å": 2.36, "mean_Å": 2.55}}, "charge_e": -1.21, "volume_Å³": 17.0, "moment_μB": 0.0, "atoms_near": "B -0.52 1.19 -1.39; B 0.93 -1.65 -0.18; B -1.87 0.66 -0.11; Ti 1.01 -0.06 2.13; Ti 1.55 1.87 -0.48; Ti -1.68 -1.18 -1.70; Ti 1.33 -0.63 -2.28; B -0.58 2.75 -0.78; B 1.31 -2.29 1.40; B 0.40 -2.59 -1.59; B -0.63 0.89 -2.99; Ti -1.35 2.58 1.30; B 2.78 0.97 1.37; B 0.48 2.15 2.52; B -3.29 0.01 -0.67; Ti -2.91 -0.42 1.65; Ti 3.33 -0.52 -0.21; B -1.53 -2.03 2.27; Ti -0.47 -3.38 0.47; B 0.15 -2.46 2.60"}, "host_atoms_displaced_over_1_Å_at_the_start": {"Ti": 1}, "rise_in_the_cell's_pressure_on_insertion_GPa": 3.34, "estimated_change_at_a_relaxed_volume_eV": {"solution_energy": -0.19, "barrier": 0.04}, "at_the_top": {"neighbours": {"B": {"count": 3, "shortest_Å": 2.0, "mean_Å": 2.11}, "Ti": {"count": 4, "shortest_Å": 2.29, "mean_Å": 2.47}}, "charge_e": -0.73, "volume_Å³": 14.4, "moment_μB": 0.0}, "moving_most_across_the_top": "the guest", "at_the_end": {"neighbours": {"B": {"count": 3, "shortest_Å": 1.95, "mean_Å": 2.03}, "Ti": {"count": 4, "shortest_Å": 2.32, "mean_Å": 2.48}}, "charge_e": -0.76, "volume_Å³": 14.2, "moment_μB": 0.0}, "jump_Å": 2.45, "neighbours_left_behind": 5, "other_atoms_that_moved_over_1_Å": ["Ti 1.4", "Ti 1.1"], "band": [[0.0, 0.0], [0.0, 0.12], [0.1, 0.24], [0.5, 0.5], [0.9, 0.49], [1.1, 0.7], [1.3, 0.75], [1.4, 0.65], [1.6, 0.93], [2.0, 1.32], [2.5, 1.19]], "other_bands'_tops_eV": ["1.33", "1.80 (unfinished)", "1.88 (unfinished)", "2.22 (unfinished)"], "moved_with_spin": false, "rise_in_the_cell's_pressure_from_start_to_top_GPa": -0.35}}, {"cell": 3, "took_the_site_of_a_host_atom": "B", "solution_energy_eV": {"r²SCAN": 0.09, "PBEsol": -0.01, "RPBE": 0.14}, "barrier_eV": {"r²SCAN": 1.97, "PBEsol": 2.4, "RPBE": 1.99}, "top_over_the_element_eV": {"r²SCAN": 2.05, "PBEsol": 2.39, "RPBE": 2.14}, "end_over_start_eV": {"r²SCAN": 0.64, "PBEsol": 0.96, "RPBE": 0.66}, "log10_of_the_hop's_rate_per_s": {"100 °C": {"r²SCAN": -13.7, "PBEsol": -19.6, "RPBE": -14.0, "spread": 5.9}, "400 °C": {"r²SCAN": -1.6, "PBEsol": -4.8, "RPBE": -1.8, "spread": 3.2}}, "in_r²SCAN": {"start's_distance_from_the_void_Å": 2.8, "at_the_start": {"neighbours": {"B": {"count": 2, "shortest_Å": 1.9, "mean_Å": 2.0}, "Ti": {"count": 5, "shortest_Å": 2.42, "mean_Å": 2.49}}, "charge_e": -1.11, "volume_Å³": 16.5, "moment_μB": 0.0, "atoms_near": "B 0.92 1.59 -0.48; B -1.52 1.00 1.05; Ti 1.04 -1.65 -1.43; Ti 0.48 1.20 2.05; Ti -0.61 0.82 -2.23; B 1.38 -1.88 0.81; Ti -2.23 -1.24 -0.10; Ti 2.54 0.17 0.57; B 1.14 -0.99 2.25; B -1.15 2.72 0.85; B 0.57 3.08 0.52; B -0.44 -0.87 3.02; B -1.56 0.32 2.76; B 2.15 2.55 0.21; B 0.51 -3.31 0.34; B -1.02 -3.21 -0.16; B -1.39 -2.61 -1.71; B -2.90 0.44 1.80; B -2.73 -0.05 -2.10; B 2.92 -2.03 0.05"}, "host_atoms_displaced_over_1_Å_at_the_start": {"B": 2}, "rise_in_the_cell's_pressure_on_insertion_GPa": 3.1, "estimated_change_at_a_relaxed_volume_eV": {"solution_energy": -0.16, "barrier": -0.22}, "at_the_top": {"neighbours": {"B": {"count": 2, "shortest_Å": 1.82, "mean_Å": 1.88}, "Ti": {"count": 5, "shortest_Å": 2.21, "mean_Å": 2.5}}, "charge_e": -1.44, "volume_Å³": 17.3, "moment_μB": 0.0, "atoms_near": "B -0.19 -1.80 -0.16; B -1.39 1.06 -0.82; Ti 0.83 1.99 -0.49; Ti -0.53 -0.33 2.19; Ti 0.66 -0.79 -2.19; Ti 2.52 -0.48 0.02; B -2.75 0.54 0.19; B 0.24 -2.43 1.43; Ti -2.35 -1.21 -1.48; B -1.37 0.86 -2.62; B -1.34 2.72 -0.69; B -0.48 -2.69 -1.54; B 2.30 0.86 -2.07; B -0.37 1.98 2.57; B 1.77 -2.17 1.79; Ti -2.20 2.42 1.34; B 2.69 -0.80 2.25"}, "moving_most_across_the_top": "Ti, 2.3 Å from the guest", "at_the_end": {"neighbours": {"B": {"count": 3, "shortest_Å": 1.86, "mean_Å": 1.93}, "Ti": {"count": 5, "shortest_Å": 2.43, "mean_Å": 2.71}}, "charge_e": -1.06, "volume_Å³": 17.1, "moment_μB": 0.0}, "jump_Å": 2.58, "neighbours_left_behind": 5, "other_atoms_that_moved_over_1_Å": ["Ti 1.9"], "band": [[0.0, 0.0], [0.3, 0.25], [1.0, 1.46], [1.6, 1.54], [1.9, 1.9], [2.2, 2.01], [2.3, 1.24], [2.5, 0.85], [2.6, 0.7]], "other_bands'_tops_eV": ["2.60", "3.94 (unfinished)", "4.53 (unfinished)", "2.81 (unfinished)"], "moved_with_spin": false, "rise_in_the_cell's_pressure_from_start_to_top_GPa": 1.69}}], "run_times": ["a search for paths on the learned potential PET-MAD-S 1.6 (121 atoms): 6,638 s on 16 vCPUs (Intel Xeon).", "r²SCAN relaxations and elastic bands in our DFT code, for a guest in a void, 15 runs (121 atoms): 28 to 67 s each on one H100.", "searches for saddles and their ends with a learned potential, and not DFT, 7 runs (121 atoms): 49 to 151 s each on one shared H100.", "a search for paths on the learned potential PET-MAD-S 1.6, 2 runs (121 atoms): 2,742 to 2,766 s each on 4 vCPUs (AMD EPYC).", "searches for lower electronic states, and single points in r²SCAN, PBEsol and RPBE, in our DFT code, 9 runs (120 to 121 atoms): 22 to 78 s each on one H100.", "r²SCAN relaxation of an element's crystal in our DFT code (4 atoms): 27 s on 8 vCPUs (AMD EPYC).", "PBEsol relaxation of an element's crystal in our DFT code (4 atoms): 21 s on 8 vCPUs (AMD EPYC).", "RPBE relaxation of an element's crystal in our DFT code (4 atoms): 36 s on 8 vCPUs (AMD EPYC).", "searches for lower electronic states, and single points in r²SCAN, PBEsol and RPBE, in our DFT code, 2 runs (120 atoms): 23 to 28 s each on one H200."]}